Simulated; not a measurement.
{"formula": "Eu(BH4)2", "space_group": "Pbcn", "property": "Bader charges", "method": {"name": "r²SCAN, with Bader's analysis of the density", "program": "our DFT code", "known_error": "In our tests on over 100 crystals, our DFT code's and VASP's mean charges of an element differed by 0.01 e in the median, and by about 0.3 e at most, in perchlorates, where our DFT code's match a calculation with all the electrons."}, "notes": ["A Bader charge is not an oxidation state: in a salt it's usually smaller, and in an alloy it also counts how the atoms share the space.", "Our own script averages the atoms' charges, and gives any maximum of the density on a bond between two like atoms of a non-metal or metalloid to those atoms.", "The remaining notes are on the crystal's structure and ground state.", "r²SCAN can make the volume of a compound of divalent Eu 5% too small.", "r²SCAN puts europium's filled 4f states too high, so the real gap may be much wider than r²SCAN's.", "r²SCAN can choose the wrong magnetic order, or give one to a crystal that really has none."], "caution": "The crystal's structure or ground state is in some doubt; see the notes after the results.", "structure": {"cell": {"a": 6.654, "b": 8.569, "c": 7.368}, "sites": [["Eu", "4c", 0, 0.1362, 0.25], ["B", "8d", 0.2546, 0.4009, 0.0938], ["H", "8d", 0.1662, 0.319, 0.985], ["H", "8d", 0.2843, -0.0372, 0.5622], ["H", "8d", 0.2094, 0.3734, 0.2509], ["H", "8d", 0.0637, 0.1228, 0.5838]], "relaxed_in": "r²SCAN", "starting_structure": "a calculated one from the Materials Project"}, "values": {"mean_charges_e": {"Eu": 1.6, "B": 1.77, "H": -0.64}, "mean_basin_volumes_Å3": {"Eu": 19.8, "B": 3.7, "H": 9.6}}, "ground_state": {"method": "r²SCAN", "program": "our DFT code", "energy_above_hull_meV_per_atom": 6, "magnetic_order": "ferromagnetic"}, "notes_on_the_results": {"notes": ["The remaining notes are on the crystal's structure and ground state.", "The crystal lies 6 meV per atom above another structure of this formula, one built by analogy with a form of CaB₂H₈, in space group C2/c."]}, "run_times": {"this_property": ["Our DFT code, r²SCAN single point with Bader charges (44 atoms, 96 k-points, spin-polarised): 41 s on 16 vCPUs (AMD EPYC)."]}}